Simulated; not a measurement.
{"material": "amorphous Hf₂Si₂O₅N₂", "defect": "interstitial Na", "method": "These results are calculated by density functional theory, in the hybrid HSE06 unless a key names another functional. The film is modelled by 6 periodic cells, with no surface, which were chosen from 12 for a low energy, a wide gap and few dangling bonds. First the learned potential PET-MAD-S 1.6 quenched them from the melt at about 70 K/ps, with springs to keep hot anions from pairing. r²SCAN then aged each by keeping whichever of over 100 local disturbances lowered it, and r²SCAN+rVV10 relaxed it to zero stress. Plain r²SCAN then relaxed its atoms once more. Each site is a random hollow of a cell. The film only relaxes about the defect, and isn't melted or annealed with it, so an impurity that was there during growth may be bonded otherwise. The search can move the defect by a bond or more, and to another place at each charge. Our plane-wave PAW DFT code relaxed each charge at fixed volume and spin, first in r²SCAN (500 eV) from distorted starts and from the neighbouring charges' structures, and then in HSE06 (450 eV) from the best of those, at Γ. Spin–orbit coupling and zero-point motion are left out. Charged cells have Kumagai and Oba's correction, and vertical levels that of Gake et al., both in our own code, with the film's dielectric constants from perturbation theory in r²SCAN, at Γ in one to three of its cells.", "known_error": "In our tests, mostly on vacancies, H and main-group guests in oxides and nitrides, a site's thermodynamic level in HSE06 moved by 0.05 eV in VASP at the same structures (root mean square), by 0.2 in a cell four times as large, and by 0.2 with 60% more starts, which moved a mean of six sites by 0.1. Most hardly moved, and a few by 1 eV or more. Those starts moved HSE06's vertical levels by 0.4 eV, and formation energies in both HSE06 and r²SCAN by 0.2, apart from two sites in Si₃N₄. Where we compared them, HSE06's gaps of such cells lay from about 1.5 eV under measured ones (SiO₂ and AlN) to about 1 over (Nb₂O₅), so whether a level near an edge is in a real film's gap isn't settled.", "check_against_measurements": "We found no measured level of an identified defect in an amorphous nitride. In HSE06, eleven vertical levels in amorphous oxides were 0.9 eV from measured absorption, photoemission and detrapping energies (root mean square), which misses our bar of 0.6, though an absorption also has the attraction that these leave out. The error in a change was 1.2 eV, against 2.1 for predicting none. HSE06's thermodynamic levels in two silicate glasses failed against redox potentials in melts: under 80% of pairs were in order, and changes were worse than predicting none. A melt compensates each charge and these cells don't, and the errors follow the defect's charge, by about 1 eV for each unit.", "definitions": "A level is the Fermi level at which two relaxed charges are equal in energy, whatever barrier lies between them. A vertical level keeps the atoms of its first charge, and has no attraction between electron and hole. Each method's edges are its own highest filled and lowest empty levels of the same cell with nothing added. They can be tail states, and they and the film's own traps can lie on the miscoordinated atoms that a fast quench leaves. U is the level at which a charge gains an electron less that at which it loses one. It is given only at sites where every carrier is on or beside the defect, and the spin on the Na changes in both steps with no bond between anions made or broken, so its mean needn't be the difference of the mean levels. A carrier counts as spread if under about half of it lies in a sphere of 15 atoms' volume. So small a cell can't hold a shallow, hydrogen-like state. A state with no unpaired electron is spin-restricted. Each method has its own state of each charge, which is the lowest that it found, except that one with a spread carrier has to be 0.7 eV lower to count, and one with a carrier trapped elsewhere 0.5 eV. Charges that weren't tried can be lower, as the film itself can trap further carriers. A bond is any contact within 0.45 Å of the covalent radii's sum that no third atom bridges at over 80°. Formation energies have the Fermi level at the method's own valence edge, and exchange atoms with bcc Na. They leave out what the glass itself gained, where undoing the defect shows a gain. If the Na held all the change, its formal valence would be the charge.", "charges_tried": ["+1", "0"], "sites": 6, "levels": [{"charges": "+1/0", "above_valence_edge_in_hse06_ev": {"mean": 3.58, "standard_deviation": 0.28, "sites": 6}, "below_conduction_edge_in_hse06_ev": {"mean": 0.8, "standard_deviation": 0.16, "sites": 6}, "above_valence_edge_by_site_in_hse06_ev": [3.66, 3.19, 3.63, 3.57, 4.05, 3.42], "above_valence_edge_where_all_carriers_are_on_or_beside_the_defect_in_hse06_ev": {"mean": 3.66, "sites": 1}, "above_valence_edge_in_r2scan_ev": {"mean": 2.91, "standard_deviation": 0.28, "sites": 6}, "notes_on_hse06": ["At 5 of the 6 sites a carrier lies mainly on the film's atoms beyond the defect's first neighbours at charge 0, in a trap that the film has anyway or that the defect made.", "At 1 of the 6 sites the spin changes on the atoms beside the Na, and hardly on the Na itself."]}], "vertical_levels": [{"from_charge": "0", "to_charge": "+1", "above_valence_edge_in_hse06_ev": {"mean": 2.62, "sites": 1}, "below_conduction_edge_in_hse06_ev": {"mean": 2.01, "sites": 1}, "above_valence_edge_by_site_in_hse06_ev": [2.62, null, null, null, null, null], "notes_on_hse06": ["At 5 of the 6 sites there is no value, as a carrier lay away from the defect, the orbital nearest the gap wasn't the defect's, the changed state wasn't found on it, or a calculation failed. The mean leaves such sites out."]}], "states_in_hse06": [{"charge": "+1", "sites_where_it_is_the_lowest_of_the_charges_tried_somewhere_in_the_gap": 6, "sites_by_unpaired_electrons": {"0": 6}, "bonds_of_the_added_Na": {"O": {"mean_number": 4.0, "mean_length_angstrom": 2.39}, "N": {"mean_number": 0.8, "mean_length_angstrom": 2.6}, "Hf": {"mean_number": 0.2, "mean_length_angstrom": 3.17}, "Si": {"mean_number": 0.2, "mean_length_angstrom": 2.96}}, "formation_energy_in_r2scan_ev": {"mean": -3.35, "standard_deviation": 0.65, "sites": 6}}, {"charge": "0", "sites_by_where_its_carriers_lie": {"some trapped elsewhere in the film": 5, "on or beside the defect": 1}, "sites_where_it_is_the_lowest_of_the_charges_tried_somewhere_in_the_gap": 6, "sites_by_unpaired_electrons": {"1": 6}, "sites_by_element_with_most_spin": {"Hf": 6}, "the_guests_spin_and_bonds_are_of": "the 1 of these sites with no carrier elsewhere", "spin_on_the_added_Na_where_the_state_has_unpaired_electrons": {"mean": 0.03, "sites": 1}, "bonds_of_the_added_Na": {"O": {"mean_number": 4.0, "mean_length_angstrom": 2.3}, "Hf": {"mean_number": 1.0, "mean_length_angstrom": 3.13}}, "formation_energy_in_r2scan_ev": {"mean": -0.44, "standard_deviation": 0.58, "sites": 6}}], "film": {"cells": 6, "atoms_in_a_cell": {"Hf": 20, "N": 20, "O": 50, "Si": 20}, "atoms_of_all_its_cells_by_number_of_bonds_in_r2scan": {"Hf": {"4": 2, "5": 24, "6": 61, "7": 29, "8": 3, "9": 1}, "N": {"3": 69, "4": 50, "5": 1}, "O": {"2": 114, "3": 172, "4": 14}, "Si": {"4": 116, "5": 4}}, "density_in_r2scan_rvv10_g_per_cm3": 6.23, "static_dielectric_constant_in_r2scan": 11.96, "electronic_dielectric_constant_in_r2scan": 3.82, "gap_in_hse06_ev": 4.39, "gap_in_r2scan_ev": 3.43, "cells_found_to_trap_one_hole_stably_with_nothing_added_in_hse06": "6 of 6", "level_of_that_hole_above_valence_edge_in_hse06_ev": {"mean": 0.72, "standard_deviation": 0.17, "sites": 6}, "cells_found_to_trap_one_electron_stably_with_nothing_added_in_hse06": "6 of 6", "level_of_that_electron_above_valence_edge_in_hse06_ev": {"mean": 3.81, "standard_deviation": 0.25, "sites": 6}}, "run_times": ["a batch of r²SCAN relaxations in our DFT code, 51 runs (110 to 111 atoms): 11 to 1,050 s each on 16 vCPUs (AMD EPYC).", "a batch of HSE06 relaxations in our DFT code, 24 runs (110 to 111 atoms): 49 to 672 s each on 16 vCPUs (AMD EPYC, Intel Xeon).", "a batch of HSE06 single points in our DFT code (111 atoms): 161 s on 16 vCPUs (AMD EPYC)."]}